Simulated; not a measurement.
{"formula": "MgCu3Si2", "space_group": "Immm", "property": "relaxed structure and formation energy", "method": {"name": "r²SCAN", "program": "dft", "known_error": "On alloys and other crystals with few anions or none in our tests, it missed measured formation enthalpies by 0.05 eV per atom and volumes by 1.5% on average. Its competing phases and elements may have used any of our builds. Put on one zero, their energies agreed within 0.13 meV per atom in nine of ten, but about one magnetic run in fifty ended in another state."}, "notes": ["A learned potential took the relaxation's first steps, and DFT finished it. No distortion of lower symmetry was looked for, except any that an order of spins or orbitals brings, so the crystal may be unstable against one.", "The hull is built from a list of measured and predicted phases of these elements, in the same method. Most of those were relaxed by a learned potential and then loosely by DFT, which in a few left the potential's cell as it was.", "In our tests the cohesive energies of 22 transition metals missed by 0.4 eV per atom on average, and a compound carries its elements' errors in proportion.", "The states at the Fermi level are averaged over about 0.1 eV.", "A label such as Cu1 counts that element's sites, in the structure's order.", "The formation energy is relative to hcp Mg, fcc Cu and diamond Si.", "Our list of phases has no other structure of this formula, so none was compared."], "structure": {"cell": {"a": 3.989, "b": 7.038, "c": 11.903}, "sites": [["Mg", "4i", 0, 0, 0.1326], ["Cu", "4g", 0, 0.3302, 0], ["Cu", "8l", 0, 0.1998, 0.3182], ["Si", "4h", 0, 0.3349, 0.5], ["Si", "4j", 0.5, 0, 0.314]], "relaxed_in": "r²SCAN", "before_relaxation": {"source": "a calculated one from the Alexandria database", "space_group": "Immm", "cell": {"a": 4.007, "b": 7.124, "c": 12.034}, "sites": [["Mg", "4i", 0, 0, 0.1332], ["Cu", "4g", 0, 0.3301, 0], ["Cu", "8l", 0, 0.2015, 0.3186], ["Si", "4h", 0, 0.3357, 0.5], ["Si", "4j", 0.5, 0, 0.3152]]}}, "values": {"formation_energy_eV_per_atom": -0.059, "energy_above_hull_meV_per_atom": 97, "cohesive_energy_eV_per_atom": 3.85, "band_gap_eV": 0.0, "states_at_fermi_level_per_eV_per_atom": 0.27, "unenhanced_sommerfeld_coefficient_mJ_per_K2_per_mol_of_atoms": 0.65, "density_g_per_cm3": 5.39, "volume_Å3_per_atom": 13.92, "magnetic_order": "none", "dimensions_of_bonding": 3, "is_polar": false, "nearest_neighbours_Å": {"Cu–Si": 2.31, "Mg–Cu": 2.62}, "neighbours": {"Mg": "8 Cu (2 at 2.62, 2 at 2.81 and 4 at 2.96 Å), 6 Si (4 at 2.80 and 2 at 2.94 Å) and 1 Mg at 3.16 Å", "Cu1": "4 Si (2 at 2.31 and 2 at 2.52 Å), 5 Cu (1 at 2.39 and 4 at 2.95 Å) and 2 Mg at 2.81 Å", "Cu2": "4 Si (1 at 2.36, 2 at 2.44 and 1 at 2.63 Å), 3 Mg (1 at 2.62 and 2 at 2.96 Å) and 5 Cu (2 at 2.67, 1 at 2.81 and 2 at 2.95 Å)", "Si1": "4 Cu (2 at 2.31 and 2 at 2.36 Å), 1 Si at 2.32 Å and 4 Mg at 2.80 Å", "Si2": "8 Cu (4 at 2.44, 2 at 2.52 and 2 at 2.63 Å) and 2 Mg at 2.94 Å"}, "lowest_mixture_of_other_formulas": [{"formula": "Mg6Cu16Si7", "space_group": "Fm-3m", "share_of_atoms": 0.806, "formation_energy_eV_per_atom": -0.187, "structure_is_from": "the Materials Project"}, {"formula": "Si", "share_of_atoms": 0.125}, {"formula": "Cu4Si", "space_group": "P2_13", "share_of_atoms": 0.069, "formation_energy_eV_per_atom": -0.081, "structure_is_from": "our own calculations"}], "energy_above_that_mixture_meV_per_atom": 97}, "notes_on_the_results": {"notes": ["No lower state came from starting with parallel spins."]}, "run_times": {"relaxation_and_ground_state": ["The learned potential PET-MAD, first guess at the structure, which DFT may not use (12 atoms): 10 s on 4 vCPUs (Intel Xeon).", "r²SCAN single point, 5 runs (12 atoms): from 11 s (225 k-points, light settings) to 25 s (540 k-points) on 4 vCPUs (AMD EPYC), summing to 86 s.", "r²SCAN relaxation, 2 runs (12 atoms): 12 s (240 k-points, 6 steps) and 17 s (540 k-points, 4 steps) on 16 vCPUs (AMD EPYC).", "r²SCAN single point with band energies (12 atoms, 300 k-points, bands at 233 k-points): 18 s on 16 vCPUs (AMD EPYC).", "Together these used 19 vCPU-minutes."]}}